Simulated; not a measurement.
{"formula": "Sb2S3", "space_group": "Pnma", "property": "a dopant's or impurity's charge states, levels and formation energy", "of": {"defect": "H on S's site", "site": ["S", "4c", 0.3759, 0.25, 0.561]}, "series": ["Guests on S's site in Sb2S3 (Pnma)", "H on S's site in different crystals"], "results": {"r²SCAN+rVV10": {"method": {"name": "r²SCAN+rVV10 supercell at one k-point, searched from several starting structures in PBEsol, corrected for its size, and set against HSE06's band edges, with the energies of the states that are stable or nearly so from a larger supercell of 120 atoms at four k-points", "program": "VASP 6.6.1 for the supercells and the alignment of the band edges, and our DFT code for the host's permittivities, gap in HSE06 and competing phases, with our own scripts for the search, the relaxations and the size correction", "known_error": "As it's run here, 16 levels of single donors were 0.12 eV from measured ones on average, or 39% of their mean depth. It gave no value for 4 more, which may be the harder ones. The tests of the method as it's run here weren't blind: the calculation, and our rules for which values count, were refined after results on those cases had been seen, though nothing was fitted to them. With earlier builds and no larger supercell, a blind test missed our pass mark on 20 donors, whose depths were 0.15 eV from measured ones on average (75% of the mean depth). Formation energies were checked only for 8 interstitial 3d metals in Si, and were 0.43 eV (16%) from measured ones on average, and mostly too low.", "formation_energies": "They are VASP's, all shifted by under 0.01 eV, which is our DFT code's difference from it on single points at a charge of +1, each with its own elements. That is because VASP's PAW files here are lighter."}, "values": {"host_band_gap_in_HSE06_eV": 1.83, "stable_charges": [1, -1], "further_charges_may_be_stable": true, "transition_levels": [{"charges": "+1/-1", "above_valence_band_eV": 1.26, "below_conduction_band_eV": 0.57}], "formation_energy_with_fermi_level_at_valence_band_top_eV": {"+1": 0.55, "0": 1.89, "-1": 3.06}, "formation_energy_with_fermi_level_in_mid_gap_eV": 1.46, "growth_for_these_energies": {"favours_the_defect": "most", "chemical_potentials_from_elements_at_0_K_eV": {"H": -0.71, "S": -0.53}, "in_equilibrium_with": ["H₂ gas at 1000 K and 1 bar", "elemental Sb"]}}, "bader_charges": {"method": "Bader's partition of r²SCAN+rVV10's density in our DFT code, on VASP's structures and spins, in units of e. They are usually much smaller than formal charges.", "by_the_cell's_charge": {"+1": {"guest": -0.35, "atom_that_it_replaces": -0.86, "nearest_neighbours": [{"element": "Sb", "count": 1, "mean_charge": 1.22, "in_the_perfect_crystal": 1.27}]}, "−1": {"guest": -0.36, "atom_that_it_replaces": -0.86, "nearest_neighbours": [{"element": "Sb", "count": 1, "mean_charge": 0.91, "in_the_perfect_crystal": 1.27}]}}}, "second_code": {"method": "Our DFT code repeated the stable states in r²SCAN+rVV10 as single points on VASP's structures and spins, with its own PAW files and its own energies of the elements. It then searched each for a lower electronic state, with the spin free and the atoms held. The structures, the band edges, any change in a larger supercell and any hydrogen-like estimate are taken from the first calculation, so those aren't checked.", "levels_above_valence_band": {"(+1/−1)": {"VASP_eV": 1.26, "dft_eV": 1.28, "difference_as_percent_of_the_gap": 1.0}}, "formation_energy_from_the_elements_in_mid_gap": {"VASP_eV": 1.28, "dft_eV": 1.28, "difference_as_percent": 0.0}, "search_by_charge": {"+1": "It found no state more than 0.05 eV lower.", "−1": "It found no state more than 0.05 eV lower."}}, "g0w0": {"method": "Our DFT code ran G₀W₀ from r²SCAN, without spin–orbit coupling, on the host's own cell, with a k-mesh of 4×2×2, and on the defect's closed shells, with the supercell's 60 sites and one k-point. A closed shell's quasiparticle gives the level with the atoms held, and our own code corrects that for the cell's size, taking its charge as a point. VASP's energy of the relaxation that follows is added where an electron leaves, and subtracted where one arrives. A level that takes several electrons at once is the mean of its steps. These levels weren't converged in the cell's size or checked against measurements, and a d or f level can depend strongly on the functional from which G₀W₀ starts.", "host's_gap_eV": 1.91, "levels": {"(+1/−1)": {"r²SCAN+rVV10's_level_as_percent_of_HSE06's_gap": 69, "no_value_in_G₀W₀": "Some of the charge went to a band."}}}}, "HSE06": {"method": {"name": "HSE06 supercell at one k-point, with the atoms relaxed from where r²SCAN+rVV10 left them after a search in PBEsol, and corrected for its size, with r²SCAN+rVV10's changes of energy in a larger supercell of 120 atoms at four k-points", "program": "Our DFT code, after the semilocal runs in VASP 6.6.1, with our own scripts for the search, the relaxations and the size correction", "known_error": "As it's run here, 19 levels of single donors were 0.10 eV from measured ones on average, or 32% of their mean depth. It gave no value for 1 more, which may be the harder ones. The tests of the method as it's run here weren't blind: the calculation, and our rules for which values count, were refined after results on those cases had been seen, though nothing was fitted to them. With an earlier build of VASP, no larger supercell and the atoms held, a blind test missed our pass mark on 20 donors, whose depths were 0.13 eV from measured ones on average (59% of the mean depth)."}, "values": {"host_band_gap_eV": 1.84, "stable_charges": [1, -1], "transition_levels": [{"charges": "+1/-1", "above_valence_band_eV": 1.34, "below_conduction_band_eV": 0.49}]}}, "DD-RSH-CAM": {"method": {"name": "DD-RSH-CAM supercell at one k-point, with the atoms relaxed from where r²SCAN+rVV10 left them after a search in PBEsol, and corrected for its size, with r²SCAN+rVV10's changes of energy in a larger supercell of 120 atoms at four k-points", "program": "Our DFT code, after the semilocal runs in VASP 6.6.1, with our own scripts for the search, the relaxations and the size correction", "known_error": "As it's run here, 20 levels of single donors were 0.15 eV from measured ones on average, or 50% of their mean depth, and mostly too deep. The tests of the method as it's run here weren't blind: the calculation, and our rules for which values count, were refined after results on those cases had been seen, though nothing was fitted to them. With an earlier build of VASP, no larger supercell and the atoms held, a blind test missed our pass mark on 17 donors, whose depths were 0.19 eV from measured ones on average (79% of the mean depth)."}, "values": {"host_band_gap_eV": 1.81, "stable_charges": [1, -1], "transition_levels": [{"charges": "+1/-1", "above_valence_band_eV": 1.31, "below_conduction_band_eV": 0.5}]}}}, "formation_energy_from_the_elements_in_mid_gap": {"about": "The guest comes from its element at 0 K, and any atom that it replaces returns to its own, so no compound limits their chemical potentials. The Fermi level is in the middle of HSE06's gap, and each method has its own lowest charge there. The elements have r²SCAN's structures and magnetic orders in each method, but for weak moments and moves worth under 0.05 eV, and any change that r²SCAN found in a larger supercell is added in each. Unless it's noted otherwise, the r²SCAN and rev-vdW-DF2 values are VASP's, shifted by our DFT code's difference from it on single points in r²SCAN. The HSE06 value comes from the same code and supercells as its levels, with no dispersion forces. The rev-vdW-DF2 value comes from single points in VASP on r²SCAN's structures and spins, at each charge within 0.5 eV of the lowest in r²SCAN. HSE06's and rev-vdW-DF2's formation energies haven't been checked against measurements.", "r²SCAN+rVV10": {"program": "VASP, shifted towards our DFT code", "charge": 1, "energy_eV": 1.28}, "HSE06": {"program": "our DFT code", "charge": 1, "energy_eV": 1.05, "by_charge_with_fermi_level_at_valence_band_top_eV": {"+1": 0.13, "−1": 2.81}}, "rev-vdW-DF2": {"program": "VASP, shifted towards our DFT code", "charge": 1, "energy_eV": 1.4}, "agreement": {"on_the_sign": "they agree", "spread_eV": 0.35, "spread_as_percent_of_the_mean_size": 28}}, "explaining_quantities": {"about": "These are for the first supercell, and the charges that came out stable, except those whose energy is only an estimate. Each functional relaxes from the last one's structure, and stops once it's predicted to gain under 8 meV more (16 in r²SCAN, after its first step), so distances may be a few hundredths of an Å off its own minimum, or still the last one's. One k-point can split bonds that should be equal, by as much as 6% for a soft centre in a narrow gap, and so a splitting of that size doesn't show a real distortion. A guest's move off its site may be false too. Orbitals are Kohn–Sham ones at the supercell's one k-point, which misses the band edges, and count from that functional's own valence-band top with no correction for the cell's charge, so they aren't transition levels. The nearest atoms needn't all be bonded.", "host_band_edges_on_r²SCAN+rVV10's_structure_with_the_mean_potentials_aligned": {"r²SCAN+rVV10": {"valence_band_top_eV": 0.0, "conduction_band_bottom_eV": 1.45}, "HSE06": {"valence_band_top_eV": -0.23, "conduction_band_bottom_eV": 1.6}}, "host_static_permittivity_in_r²SCAN_principal_values": [11.1, 76.5, 126.2], "r²SCAN+rVV10": {"moments_and_shares": "within VASP's atomic spheres", "nearest_atoms_of_the_replaced_atom_Å": {"Sb": [2.54, 2.55, 3.16]}, "by_charge": {"+1": {"nearest_atoms_Å": {"Sb": [1.77], "S": [3.06, 3.09]}, "guest_off_its_site_Å": 0.76, "largest_move_of_a_host_atom_Å": 0.37, "the_cell's_moment_μB": 0, "highest_filled_orbital": {"eV": -0.14, "percent_on_the_guest": 0}, "lowest_empty_orbital": {"eV": 1.71, "percent_on_the_guest": 0}}, "-1": {"nearest_atoms_Å": {"Sb": [1.74, 2.6], "S": [3.04]}, "guest_off_its_site_Å": 1.17, "largest_move_of_a_host_atom_Å": 0.71, "the_cell's_moment_μB": 0, "highest_filled_orbital": {"eV": 0.4, "percent_on_the_guest": 0}, "lowest_empty_orbital": {"eV": 1.77, "percent_on_the_guest": 0}}}}, "HSE06": {"moments_and_shares": "Hirshfeld's and Voronoi's, in our DFT code", "nearest_atoms_of_the_replaced_atom_Å": {"Sb": [2.53, 2.53]}, "by_charge": {"+1": {"nearest_atoms_Å": {"Sb": [1.73], "S": [3.01]}, "guest_off_its_site_Å": 0.83, "largest_move_of_a_host_atom_Å": 0.41, "the_cell's_moment_μB": 0, "highest_filled_orbital": {"eV": -0.19, "percent_on_the_guest": 0}, "lowest_empty_orbital": {"eV": 2.19, "percent_on_the_guest": 2}}, "-1": {"nearest_atoms_Å": {"Sb": [1.74, 2.6]}, "guest_off_its_site_Å": 1.18, "largest_move_of_a_host_atom_Å": 0.72, "the_cell's_moment_μB": 0, "highest_filled_orbital": {"eV": 0.42, "percent_on_the_guest": 3}, "lowest_empty_orbital": {"eV": 2.21, "percent_on_the_guest": 1}}}}, "DD-RSH-CAM": {"moments_and_shares": "Hirshfeld's and Voronoi's, in our DFT code", "nearest_atoms_of_the_replaced_atom_Å": {"Sb": [2.53, 2.53]}, "by_charge": {"+1": {"nearest_atoms_Å": {"Sb": [1.74], "S": [3.02]}, "guest_off_its_site_Å": 0.82, "largest_move_of_a_host_atom_Å": 0.4, "the_cell's_moment_μB": 0, "highest_filled_orbital": {"eV": -0.2, "percent_on_the_guest": 0}, "lowest_empty_orbital": {"eV": 2.15, "percent_on_the_guest": 2}}, "-1": {"nearest_atoms_Å": {"Sb": [1.73, 2.6]}, "guest_off_its_site_Å": 1.19, "largest_move_of_a_host_atom_Å": 0.71, "the_cell's_moment_μB": 0, "highest_filled_orbital": {"eV": 0.41, "percent_on_the_guest": 3}, "lowest_empty_orbital": {"eV": 2.2, "percent_on_the_guest": 1}}}}}, "structure": {"host": {"relaxed_in": "r²SCAN+rVV10", "relaxed_by": "our DFT code", "cell": {"a": 11.467, "b": 3.841, "c": 11.223}, "sites": [["Sb", "4c", 0.029, 0.25, 0.1735], ["Sb", "4c", 0.3524, 0.25, 0.9652], ["S", "4c", 0.0497, 0.25, 0.6223], ["S", "4c", 0.2047, 0.25, 0.3092], ["S", "4c", 0.3759, 0.25, 0.561]], "starting_structure": "a calculated one from the Materials Project"}, "defect_in_r²SCAN+rVV10": {"supercell_vectors_Å": [[0.0, 0.0, -11.223], [0.0, -11.467, 0.0], [-11.522, 0.0, 0.0]], "the_16_nearest_atoms_from_the_guest_by_charge_Å": {"+1": [["Sb", 1.14, 0.95, 0.97], ["S", 1.17, -1.01, 2.64], ["S", 3.08, -0.16, -0.17], ["Sb", 1.22, -2.75, -1.19], ["S", 1.2, 2.68, -1.53], ["Sb", -2.9, 1.04, 1.43], ["Sb", -0.74, 1.62, -2.9], ["S", -0.73, -2.03, -2.91], ["S", -2.56, -1.1, 2.59], ["S", -2.57, 2.63, -1.47], ["Sb", -2.66, -2.71, -1.17], ["S", -0.71, -3.88, 0.62], ["S", -0.74, 1.92, 3.48], ["Sb", 3.14, 1.61, -2.71], ["Sb", -0.73, -0.38, 4.41], ["S", -4.69, -0.02, -0.02]], "-1": [["Sb", -0.26, 1.26, 1.16], ["Sb", -0.8, -2.33, -0.81], ["S", -3.03, 0.24, 0.12], ["S", -0.63, -0.6, 3.04], ["S", 1.09, -1.61, -2.52], ["S", -0.69, 3.0, -1.02], ["Sb", 1.19, 2.06, -2.52], ["Sb", 2.86, 1.6, 1.56], ["S", 1.08, -3.42, 1.02], ["Sb", 3.1, -2.27, -0.75], ["Sb", -2.73, 1.98, -2.26], ["S", -2.74, -1.69, -2.54], ["S", 3.01, -0.48, 3.03], ["S", -2.74, -3.42, 0.96], ["S", 3.05, 3.16, -1.08], ["S", 4.77, 0.34, 0.27]]}}}, "notes": {"on all the methods": ["Charges from +1 to −1 were calculated, in a supercell of 60 atoms whose images lie 11.2 Å apart. There, at one mean-value k-point, away from Γ, VASP relaxed 58 defect structures with PBEsol, and then, with r²SCAN+rVV10, the best at each charge that the defect held. A relaxation stops, often at its first step in the second functional, once it is predicted to gain under 4 meV more in the first or 8 meV in the second (16 after its first step), and that gain is counted. One that runs out of steps may have up to 50 meV left. The size correction (after Kumagai and Oba) uses a static permittivity of 11 to 126 by axis. Of the structures in PBEsol, 20 began from random distortions on the reported site, at charges of +1, 0 and −1. Where PBEsol left other forms near the best there, the lowest few were relaxed in r²SCAN+rVV10 too. Last, four in PBEsol began from the best structure of a nearby charge. That stage found no clearly lower state that is counted. Each of three sites of S had its own search through the charges. The numbers here are for the site S3, on which the defect costs least in r²SCAN+rVV10, to within 0.05 eV, at a charge of −1.", "The levels on the other sites are only for information, and are from r²SCAN+rVV10's energies in the first supercell, counted from HSE06's valence-band top. On S1 it costs 0.03 eV less in mid-gap, and has (+1/−1) at 1.37 eV. On S2 it costs 0.10 eV more in mid-gap, and has (+1/−1) at 1.41 eV.", "Only the nearest neighbours are listed, so longer bonds may be left out.", "An element's sites are numbered in the order in which the structure lists them.", "Every value leaves out spin–orbit coupling, which in r²SCAN+rVV10 narrows the host's gap by 0.06 eV (4%).", "The host was relaxed with its symmetry kept. On a coarser k-mesh that both codes took, VASP's gap with the supercell's PAW files differs from our DFT code's in HSE06 by −0.042 eV (−2.3%), and in DD-RSH-CAM by −0.082 eV (−4.5%). The conduction-band bottom is set by our DFT code's gap, so depths below it from VASP's cells would change by as much against VASP's own.", "DD-RSH-CAM's share of exact exchange comes from the electronic permittivity in r²SCAN, and wasn't made self-consistent. Fitted to the screening in the random-phase approximation on r²SCAN's bands, its inverse range is 1.24 Å⁻¹.", "The search can still miss a lower structure. In 91 settled defects of a random sample, twelve further random starting structures at each charge that they held lowered the least energy at some Fermi level by over 0.1 eV in 11, in r²SCAN's first supercell. The median of those falls was 0.4 eV (17% of the gap), and the largest 1.9 eV. Counting unstable charges too, 27 of 424 states fell by over 0.1 eV. This record's values include no such further random structures.", "To scale any error here, 0.1 eV is 5.5% of this crystal's gap in HSE06. The tests and other runs of ours that the methods' notes cite mostly used earlier builds of the programs."], "on r²SCAN+rVV10": ["Aligned by the mean electrostatic potential, HSE06's valence-band top lies 0.23 eV below r²SCAN+rVV10's, and its conduction-band bottom 0.15 eV above r²SCAN+rVV10's, whose gap is 1.45 eV with the supercell's settings. Unless it is said below, a deep level stays put while those edges move, so its depth changes by that edge's shift.", "With r²SCAN+rVV10, VASP also relaxed the states that are stable or nearly so in a larger supercell, of 120 atoms whose images lie 16.0 Å apart, and corrected them likewise. That changed their energies by +0.01 eV at +1, −0.01 eV at 0 and +0.02 eV at −1. In that cell they and the perfect crystal were last relaxed with four k-points in place of one, which by itself changed their energies by up to 0.01 eV. The results include those changes, while the structures and the relaxation that follows a capture are the first cell's. Any other charge takes the change of the nearest one that was repeated. Counting from the valence-band top, the first cell alone gave (+1/−1) at 1.25 eV.", "The level (+1/−1) takes more than one electron at once, but there the charge 0 lies 0.09 eV higher, so near that a negative U isn't shown.", "At a charge of +1, it has 1 Sb at 1.77 Å, where S had 2 Sb at 2.54 Å (of which 1 Sb is now 3.40 Å away), and lies 0.8 Å off the site. At a charge of −1, it has 1 Sb at 1.74 Å, where S had 2 Sb at 2.54 Å (of which 1 Sb is now 3.63 Å away), and lies 1.2 Å off the site, and one Sb atom has moved 0.7 Å towards the defect's site.", "The atoms then move, by 7.9 amu^½ Å in mass-weighted distance, and give 0.68 eV to phonons, so the emission peaks at 0.49 eV. Of that relaxation, 0.12 eV is the correction for the cell's size, mostly for the ions' polarisation beyond it. The motion and its forces are only those within the cell. By the forces that set off that motion, the phonons' mean energy is 16 meV, and so the Huang–Rhys factor is 42. That makes the band 0.25 eV wide at half its height in the cold, and 0.45 eV at 300 K. The two states' parabolas cross 0.09 eV up, which is the classical barrier to capture without light. Any error in HSE06's gap passes into these energies. That isn't among the levels above, since the state at a charge of 0 misses being stable by 0.09 eV where it comes nearest. In that state, with one unpaired electron and 58% of the atoms' spin on one Sb, it has 1 Sb at 1.74 Å, where S had 2 Sb at 2.54 Å (of which 1 Sb is now 3.42 Å away), and lies 1.0 Å off the site. Stiff modes rule the phonons' mean energy, so the Huang–Rhys factor is a lower bound. In our tests of an earlier version of this method in GaN, emission peaks were 0.15 to 0.9 eV too low, or 4 to 26% of its gap.", "H₂ is taken as no richer than at 1000 K and 1 bar, and all else is at 0 K. ", "The chemical potentials rest on energies at 0 K in r²SCAN+rVV10, by our DFT code, of the elements, the host and any competing phases, each relaxed within its symmetry and searched for lower magnetic states in small cells. Those phases were picked from lists of known and predicted crystals by earlier calculations and learned potentials' estimates, so one may have been missed. Unmeasured cells that seem to be only the host with a little of the guest weren't counted."], "on HSE06": ["Our DFT code then relaxed the perfect cell and three of the defect's structures in HSE06, on the same lattice but without dispersion forces. The perfect cell's atoms moved by up to 0.03 Å, which gained 0.14 eV, and the defect's structures were given the same moves beforehand. The valence-band top and the gap of 1.84 eV are HSE06's by our DFT code for the crystal's own cell, whose atoms were relaxed likewise, but on a k-mesh and with its symmetry kept. That widened the gap by 0.01 eV.", "At each structure's end our DFT code searched for a lower electronic state, with the net spin free. The atoms were held in that search, so it can miss a state that is lower only once they have moved. For the states that count it found none more than 0.03 eV lower.", "With r²SCAN+rVV10, VASP also relaxed the states that are stable or nearly so in a larger supercell, of 120 atoms whose images lie 16.0 Å apart, and corrected them likewise. That changed their energies by +0.01 eV at +1, −0.01 eV at 0 and +0.02 eV at −1. In that cell they and the perfect crystal were last relaxed with four k-points in place of one, which by itself changed their energies by up to 0.01 eV. HSE06 wasn't run in that cell, and its energies at those charges are given the same changes. Any other charge takes the change of the nearest one that was repeated.", "As the Fermi level rises through the gap, the defect's charge goes from +1 to −1. (+1/−1) lies 1.34 eV above the valence-band top and 0.49 eV below the conduction-band bottom. It takes more than one electron at once (negative U), and there the charge 0 lies 0.10 eV higher.", "Counting from the valence-band top, the study from r²SCAN+rVV10's energies, in HSE06's gap of 1.83 eV on r²SCAN's structure, has (+1/−1) at 1.26 eV.", "At a charge of +1, it has 1 Sb at 1.73 Å, where S had 2 Sb at 2.53 Å (of which 1 Sb is now 3.48 Å away), and lies 0.8 Å off the site. At a charge of −1, it has 1 Sb at 1.74 Å, where S had 2 Sb at 2.53 Å (of which 1 Sb is now 3.62 Å away), and lies 1.2 Å off the site, and one Sb atom has moved 0.7 Å towards the defect's site.", "The defect's own relaxation in HSE06 gained 0.03 eV at +1, 0.03 eV at 0 and 0.03 eV at −1.", "The following capture's numbers are only for information, and aren't settled, since one of its two states isn't counted as stable. At a charge of −1 the defect can capture a hole from the valence-band top, which frees 1.24 eV. The atoms then move, by 9.2 amu^½ Å in mass-weighted distance, and give 0.83 eV to phonons, so the emission peaks at 0.41 eV. Of that relaxation, 0.13 eV is the correction for the cell's size, mostly for the ions' polarisation beyond it. The motion and its forces are only those within the cell. By the forces that set off that motion, the phonons' mean energy is 14 meV, and so the Huang–Rhys factor is 58. That makes the band 0.26 eV wide at half its height in the cold, and 0.49 eV at 300 K. The two states' parabolas cross 0.05 eV up, which is the classical barrier to capture without light. Any error in HSE06's gap passes into these energies. This capture is at the level (0/−1), 1.24 eV above the valence-band top and 0.60 eV below the conduction-band bottom. That isn't among the levels above, since the state at a charge of 0 misses being stable by 0.10 eV where it comes nearest. In that state, with one unpaired electron and 59% of the atoms' spin on one Sb, it has 1 Sb at 1.77 Å, where S had 2 Sb at 2.53 Å (of which 1 Sb is now 3.41 Å away), and lies 1.0 Å off the site."], "on DD-RSH-CAM": ["Our DFT code then relaxed the perfect cell and three of the defect's structures in DD-RSH-CAM, on the same lattice but without dispersion forces. The perfect cell's atoms moved by up to 0.03 Å, which gained 0.10 eV, and the defect's structures were given the same moves beforehand. The valence-band top and the gap of 1.81 eV are DD-RSH-CAM's by our DFT code for the crystal's own cell, whose atoms were relaxed likewise, but on a k-mesh and with its symmetry kept. That widened the gap by 0.01 eV. DD-RSH-CAM's share of exact exchange falls from 100% at short range to 9% at long range, which is the inverse of the crystal's electronic permittivity, and is half way between at 0.4 Å.", "At each structure's end our DFT code searched for a lower electronic state, with the net spin free. The atoms were held in that search, so it can miss a state that is lower only once they have moved. For the states that count it found none more than 0.03 eV lower.", "With r²SCAN+rVV10, VASP also relaxed the states that are stable or nearly so in a larger supercell, of 120 atoms whose images lie 16.0 Å apart, and corrected them likewise. That changed their energies by +0.01 eV at +1, −0.01 eV at 0 and +0.02 eV at −1. In that cell they and the perfect crystal were last relaxed with four k-points in place of one, which by itself changed their energies by up to 0.01 eV. DD-RSH-CAM wasn't run in that cell, and its energies at those charges are given the same changes. Any other charge takes the change of the nearest one that was repeated.", "As the Fermi level rises through the gap, the defect's charge goes from +1 to −1. (+1/−1) lies 1.31 eV above the valence-band top and 0.50 eV below the conduction-band bottom. It takes more than one electron at once (negative U), and there the charge 0 lies 0.11 eV higher.", "Counting from the valence-band top, the study from r²SCAN+rVV10's energies, in HSE06's gap of 1.8 eV, has (+1/−1) at 1.26 eV. That puts (+1/−1) 0.57 eV below HSE06's conduction-band bottom.", "At a charge of +1, it has 1 Sb at 1.74 Å, where S had 2 Sb at 2.53 Å (of which 1 Sb is now 3.47 Å away), and lies 0.8 Å off the site. At a charge of −1, it has 1 Sb at 1.73 Å, where S had 2 Sb at 2.53 Å (of which 1 Sb is now 3.63 Å away), and lies 1.2 Å off the site, and one Sb atom has moved 0.7 Å towards the defect's site.", "The defect's own relaxation in DD-RSH-CAM gained 0.02 eV at +1, 0.02 eV at 0 and 0.02 eV at −1.", "The following capture's numbers are only for information, and aren't settled, since one of its two states isn't counted as stable. At a charge of −1 the defect can capture a hole from the valence-band top, which frees 1.20 eV. The atoms then move, by 8.4 amu^½ Å in mass-weighted distance, and give 0.77 eV to phonons, so the emission peaks at 0.44 eV. Of that relaxation, 0.12 eV is the correction for the cell's size, mostly for the ions' polarisation beyond it. The motion and its forces are only those within the cell. By the forces that set off that motion, the phonons' mean energy is 14 meV, and so the Huang–Rhys factor is 55. That makes the band 0.24 eV wide at half its height in the cold, and 0.47 eV at 300 K. The two states' parabolas cross 0.06 eV up, which is the classical barrier to capture without light. Any error in DD-RSH-CAM's gap passes into these energies. This capture is at the level (0/−1), 1.20 eV above the valence-band top and 0.61 eV below the conduction-band bottom. That isn't among the levels above, since the state at a charge of 0 misses being stable by 0.11 eV where it comes nearest. In that state, with one unpaired electron and 57% of the atoms' spin on one Sb, it has 1 Sb at 1.73 Å, where S had 2 Sb at 2.53 Å (of which 1 Sb is now 3.43 Å away), and lies 1.0 Å off the site."]}, "run_times": ["HSE06 single point, with a search for lower states, in our DFT code, 2 runs (60 atoms): 338 to 837 s each on 8 vCPUs (AMD EPYC, Intel Xeon).", "HSE06 relaxation, with a search for lower states, in our DFT code, 4 runs (60 atoms): 331 to 1,736 s each on 8 vCPUs (AMD EPYC, Intel Xeon).", "HSE06 band edges of the host in our DFT code, 2 runs (20 atoms): 53 to 57 s each on 16 vCPUs (AMD EPYC).", "HSE06 relaxation of the host's own cell in our DFT code (20 atoms): 162 s on 8 vCPUs (Intel Xeon).", "DD-RSH-CAM single point, with a search for lower states, in our DFT code, 2 runs (60 atoms): 437 to 552 s each on 8 vCPUs (AMD EPYC).", "DD-RSH-CAM relaxation, with a search for lower states, in our DFT code, 4 runs (60 atoms): 552 to 1,326 s each on 8 vCPUs (AMD EPYC, Intel Xeon).", "DD-RSH-CAM band edges of the host in our DFT code, 2 runs (20 atoms): 72 to 82 s each on 16 vCPUs (AMD EPYC).", "DD-RSH-CAM relaxation of the host's own cell in our DFT code (20 atoms): 129 s on 8 vCPUs (AMD EPYC).", "HSE06 single point of a reference in our DFT code, 2 runs (2 to 32 atoms): 5 to 83 s each on 8 vCPUs (AMD EPYC).", "r²SCAN+rVV10 single point, with a search for lower states, in our DFT code, 3 runs (60 atoms): 53 to 258 s each on 8 vCPUs (AMD EPYC, Intel Xeon).", "r²SCAN+rVV10 single point of a reference in our DFT code, 2 runs (2 to 32 atoms): 4 to 7 s each on 8 vCPUs (AMD EPYC).", "G₀W₀ of the host in our DFT code (20 atoms): 75 s on 16 vCPUs (Intel Xeon).", "G₀W₀ of a doped supercell in our DFT code, 2 runs (60 atoms): 75 to 144 s each on 16 vCPUs (AMD EPYC)."]}